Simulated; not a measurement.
{"material": "amorphous In₀.₆Pr₀.₄O₁.₅ on 4H-SiC", "family": "amorphous insulators on GaN and silicon carbide", "design": {"channel": "4H-SiC", "host": "In", "guest": "Pr", "share": 0.4, "nitrogen": 0}, "what": "one periodic stack of amorphous In₀.₆Pr₀.₄O₁.₅ and 4H-SiC(0001), with two interfaces", "formula": "In24Pr16C120H24O72Si120", "method": "Quenched from the melt with the learned potential PET-MAD, and partly relaxed in r²SCAN (our DFT code) with the channel's inner planes held. The barriers use this stack's line-up, HSE06 edges for the channel, and dielectric-dependent PBE0 edges for the vibrating glass. The channel is two mirrored halves, whose backs are capped with hydrogen and face each other across a gap.", "check_against_measurements": {"summary": "Barriers for holes were compared with 18 photoemission values from three groups, mostly of simple oxides on GaN. A change of insulator within one group's values was 0.63 eV off, against 1.03 eV for predicting no change, but among the metal oxides alone it was hardly better than predicting no change. Barriers for electrons failed the same check (1.6 eV off, no better than no change), and oxynitrides, the interface's own dipole and the other properties are unchecked.", "properties": {"barrier for holes": {"bar": "missed, with an error in a change of 0.63 eV, where 0.5 was allowed and predicting no change gives 1.03", "least_change_taken_as_resolved": "0.65 eV"}}, "failed": {"barrier for electrons": "an error in a change of 1.63 eV, against a bar of 0.50 and 1.60 for predicting no change"}}, "known_limit": "Against 12 measured cases on GaN and SiC, ten of this method's conduction edges were within about 0.8 eV, as often high as low. MgO's was about 3 eV too low, and that of an oxide of Al and Ti 1.5 eV too high. So a change in the barrier for electrons between insulators was no better than predicting none. Where our DFT code holds a lanthanide's 4f shell in the core, it uses pslibrary's PAW files with an added f projector. That projector was set by agreement with VASP, so a repeat in VASP isn't wholly independent.", "caveats": ["The learned potential treated Pr as La. DFT has Pr with its 4f shell in the core, so the edges leave out any 4f levels.", "By our own rule, a cell is partly crystallised if its cations' strongest Bragg peak is over half a perfect crystal's. Glassy ones have 0.15 to 0.4 of it, and some lie between.", "The hybrid's gaps of these glasses can miss those of real films by about 2 eV either way. Silica's is 9.9 eV against a measured 8.9 (Afanas'ev and Stesmans, 2000), and MgO's barriers on GaN are 2.3 eV for holes and 0.1 for electrons, against a measured 1.2 and 2.8 (Supardan and colleagues, 2019)."], "quench_ps": 13.8, "partly_crystallised": false, "strongest_bragg_peak_of_the_cations": 0.384, "barriers_ev": {"electrons": null, "holes": null}, "r2scan_gap_at_one_k_point_ev": 0.107, "largest_force_left_ev_angstrom": 0.165, "structure_from_learned_potential": {"lattice_angstrom": [[9.228, 5.328, 0.0], [-9.228, 5.328, 0.0], [0.0, 0.0, 46.887]], "sites_fractional": [["Si", 0.0028, 0.5026, 0.5852], ["Si", 0.1695, 0.8439, 0.5839], ["Si", 0.9973, 0.9981, 0.5842], ["Si", 0.1689, 0.3317, 0.5875], ["Si", 0.3318, 0.6706, 0.5856], ["Si", 0.3424, 0.1697, 0.5841], ["Si", 0.5064, 0.4992, 0.5848], ["Si", 0.6598, 0.8262, 0.5842], ["Si", 0.5022, 0.9995, 0.5855], ["Si", 0.6731, 0.3345, 0.5842], ["Si", 0.8384, 0.6711, 0.5846], ["Si", 0.832, 0.1607, 0.5856], ["C", 0.1668, 0.6711, 0.5715], ["C", 0.3388, 0.0035, 0.5704], ["C", 0.1697, 0.1666, 0.5723], ["C", 0.3356, 0.5008, 0.5732], ["C", 0.4982, 0.8329, 0.5709], ["C", 0.506, 0.3349, 0.5705], ["C", 0.6688, 0.6655, 0.5706], ["C", 0.83, 0.9955, 0.571], ["C", 0.6691, 0.1665, 0.5714], ["C", 0.8366, 0.5022, 0.5713], ["C", 0.0008, 0.8358, 0.5702], ["C", 0.0018, 0.3322, 0.5726], ["Si", 0.1667, 0.6675, 0.5312], ["Si", 0.3344, 0.0005, 0.5307], ["Si", 0.1671, 0.1669, 0.5315], ["Si", 0.3334, 0.5, 0.5319], ["Si", 0.4993, 0.8333, 0.531], ["Si", 0.5011, 0.3336, 0.5307], ["Si", 0.667, 0.6664, 0.5308], ["Si", 0.8324, 0.9991, 0.531], ["Si", 0.667, 0.1665, 0.5312], ["Si", 0.8339, 0.5004, 0.5311], ["Si", 0.9999, 0.8337, 0.5306], ["Si", 0.0005, 0.333, 0.5318], ["C", 0.1667, 0.5, 0.5175], ["C", 0.3333, 0.8333, 0.5175], ["C", 0.1667, 1.0, 0.5175], ["C", 0.3333, 0.3333, 0.5175], ["C", 0.5, 0.6667, 0.5175], ["C", 0.5, 0.1667, 0.5175], ["C", 0.6667, 0.5, 0.5175], ["C", 0.8333, 0.8333, 0.5175], ["C", 0.6667, 1.0, 0.5175], ["C", 0.8333, 0.3333, 0.5175], ["C", 0.0, 0.6667, 0.5175], ["C", 0.0, 0.1667, 0.5175], ["Si", 0.1667, 0.5, 0.4771], ["Si", 0.3333, 0.8333, 0.4771], ["Si", 0.1667, 1.0, 0.4771], ["Si", 0.3333, 0.3333, 0.4771], ["Si", 0.5, 0.6667, 0.4771], ["Si", 0.5, 0.1667, 0.4771], ["Si", 0.6667, 0.5, 0.4771], ["Si", 0.8333, 0.8333, 0.4771], ["Si", 0.6667, 1.0, 0.4771], ["Si", 0.8333, 0.3333, 0.4771], ["Si", 0.0, 0.6667, 0.4771], ["Si", 0.0, 0.1667, 0.4771], ["C", 0.1667, 0.6667, 0.4636], ["C", 0.3333, 0.0, 0.4636], ["C", 0.1667, 0.1667, 0.4636], ["C", 0.3333, 0.5, 0.4636], ["C", 0.5, 0.8333, 0.4636], ["C", 0.5, 0.3333, 0.4636], ["C", 0.6667, 0.6667, 0.4636], ["C", 0.8333, 0.0, 0.4636], ["C", 0.6667, 0.1667, 0.4636], ["C", 0.8333, 0.5, 0.4636], ["C", 0.0, 0.8333, 0.4636], ["C", 0.0, 0.3333, 0.4636], ["Si", 0.1667, 0.6667, 0.4234], ["Si", 0.3333, 0.0, 0.4234], ["Si", 0.1667, 0.1667, 0.4234], ["Si", 0.3333, 0.5, 0.4234], ["Si", 0.5, 0.8333, 0.4234], ["Si", 0.5, 0.3333, 0.4234], ["Si", 0.6667, 0.6667, 0.4234], ["Si", 0.8333, 0.0, 0.4234], ["Si", 0.6667, 0.1667, 0.4234], ["Si", 0.8333, 0.5, 0.4234], ["Si", 0.0, 0.8333, 0.4234], ["Si", 0.0, 0.3333, 0.4234], ["C", 1.0, 0.5, 0.4101], ["C", 0.1667, 0.8333, 0.4101], ["C", 0.0, 0.0, 0.4101], ["C", 0.1667, 0.3333, 0.4101], ["C", 0.3333, 0.6667, 0.4101], ["C", 0.3333, 0.1667, 0.4101], ["C", 0.5, 0.5, 0.4101], ["C", 0.6667, 0.8333, 0.4101], ["C", 0.5, 1.0, 0.4101], ["C", 0.6667, 0.3333, 0.4101], ["C", 0.8333, 0.6667, 0.4101], ["C", 0.8333, 0.1667, 0.4101], ["Si", 1.0, 0.5, 0.3697], ["Si", 0.1667, 0.8333, 0.3697], ["Si", 0.0, 0.0, 0.3697], ["Si", 0.1667, 0.3333, 0.3697], ["Si", 0.3333, 0.6667, 0.3697], ["Si", 0.3333, 0.1667, 0.3697], ["Si", 0.5, 0.5, 0.3697], ["Si", 0.6667, 0.8333, 0.3697], ["Si", 0.5, 1.0, 0.3697], ["Si", 0.6667, 0.3333, 0.3697], ["Si", 0.8333, 0.6667, 0.3697], ["Si", 0.8333, 0.1667, 0.3697], ["C", 0.1667, 0.6667, 0.3562], ["C", 0.3333, 0.0, 0.3562], ["C", 0.1667, 0.1667, 0.3562], ["C", 0.3333, 0.5, 0.3562], ["C", 0.5, 0.8333, 0.3562], ["C", 0.5, 0.3333, 0.3562], ["C", 0.6667, 0.6667, 0.3562], ["C", 0.8333, 0.0, 0.3562], ["C", 0.6667, 0.1667, 0.3562], ["C", 0.8333, 0.5, 0.3562], ["C", 0.0, 0.8333, 0.3562], ["C", 0.0, 0.3333, 0.3562], ["H", 0.1667, 0.6667, 0.3334], ["H", 0.3333, 0.0, 0.3334], ["H", 0.1667, 0.1667, 0.3334], ["H", 0.3333, 0.5, 0.3334], ["H", 0.5, 0.8333, 0.3334], ["H", 0.5, 0.3333, 0.3334], ["H", 0.6667, 0.6667, 0.3334], ["H", 0.8333, 0.0, 0.3334], ["H", 0.6667, 0.1667, 0.3334], ["H", 0.8333, 0.5, 0.3334], ["H", 0.0, 0.8333, 0.3334], ["H", 0.0, 0.3333, 0.3334], ["Si", 0.9956, 0.502, 1.0], ["Si", 0.1663, 0.8351, 0.999], ["Si", 0.0, 0.0025, 0.9992], ["Si", 0.1678, 0.3356, 0.9981], ["Si", 0.33, 0.667, 0.0002], ["Si", 0.3314, 0.1645, 0.9992], ["Si", 0.4988, 0.5005, 0.0011], ["Si", 0.6659, 0.8356, 0.0005], ["Si", 0.5001, 0.0031, 0.9988], ["Si", 0.6634, 0.3378, 0.9995], ["Si", 0.8361, 0.6724, 0.9988], ["Si", 0.8318, 0.1712, 0.0011], ["C", 0.1643, 0.6677, 0.0135], ["C", 0.3336, 0.0003, 0.0131], ["C", 0.1658, 0.1685, 0.0126], ["C", 0.3319, 0.501, 0.0134], ["C", 0.4989, 0.8352, 0.0129], ["C", 0.4962, 0.3329, 0.0138], ["C", 0.6673, 0.669, 0.0131], ["C", 0.8329, 0.0025, 0.0132], ["C", 0.6645, 0.17, 0.0134], ["C", 0.8308, 0.5036, 0.0132], ["C", 0.0004, 0.8367, 0.0131], ["C", 0.0012, 0.3363, 0.013], ["Si", 0.1661, 0.6669, 0.0535], ["Si", 0.3335, 0.0, 0.0532], ["Si", 0.1666, 0.1671, 0.0531], ["Si", 0.3326, 0.4997, 0.0535], ["Si", 0.4996, 0.8338, 0.0534], ["Si", 0.4992, 0.3328, 0.0536], ["Si", 0.6671, 0.6671, 0.0535], ["Si", 0.8335, 0.0003, 0.0536], ["Si", 0.6658, 0.1672, 0.0535], ["Si", 0.8329, 0.5009, 0.0534], ["Si", 0.0002, 0.8339, 0.0533], ["Si", 0.0008, 0.3341, 0.0534], ["C", 0.1667, 0.5, 0.067], ["C", 0.3333, 0.8333, 0.067], ["C", 0.1667, 1.0, 0.067], ["C", 0.3333, 0.3333, 0.067], ["C", 0.5, 0.6667, 0.067], ["C", 0.5, 0.1667, 0.067], ["C", 0.6667, 0.5, 0.067], ["C", 0.8333, 0.8333, 0.067], ["C", 0.6667, 1.0, 0.067], ["C", 0.8333, 0.3333, 0.067], ["C", 0.0, 0.6667, 0.067], ["C", 0.0, 0.1667, 0.067], ["Si", 0.1667, 0.5, 0.1074], ["Si", 0.3333, 0.8333, 0.1074], ["Si", 0.1667, 1.0, 0.1074], ["Si", 0.3333, 0.3333, 0.1074], ["Si", 0.5, 0.6667, 0.1074], ["Si", 0.5, 0.1667, 0.1074], ["Si", 0.6667, 0.5, 0.1074], ["Si", 0.8333, 0.8333, 0.1074], ["Si", 0.6667, 1.0, 0.1074], ["Si", 0.8333, 0.3333, 0.1074], ["Si", 0.0, 0.6667, 0.1074], ["Si", 0.0, 0.1667, 0.1074], ["C", 0.1667, 0.6667, 0.1209], ["C", 0.3333, 0.0, 0.1209], ["C", 0.1667, 0.1667, 0.1209], ["C", 0.3333, 0.5, 0.1209], ["C", 0.5, 0.8333, 0.1209], ["C", 0.5, 0.3333, 0.1209], ["C", 0.6667, 0.6667, 0.1209], ["C", 0.8333, 0.0, 0.1209], ["C", 0.6667, 0.1667, 0.1209], ["C", 0.8333, 0.5, 0.1209], ["C", 0.0, 0.8333, 0.1209], ["C", 0.0, 0.3333, 0.1209], ["Si", 0.1667, 0.6667, 0.1611], ["Si", 0.3333, 0.0, 0.1611], ["Si", 0.1667, 0.1667, 0.1611], ["Si", 0.3333, 0.5, 0.1611], ["Si", 0.5, 0.8333, 0.1611], ["Si", 0.5, 0.3333, 0.1611], ["Si", 0.6667, 0.6667, 0.1611], ["Si", 0.8333, 0.0, 0.1611], ["Si", 0.6667, 0.1667, 0.1611], ["Si", 0.8333, 0.5, 0.1611], ["Si", 0.0, 0.8333, 0.1611], ["Si", 0.0, 0.3333, 0.1611], ["C", 1.0, 0.5, 0.1744], ["C", 0.1667, 0.8333, 0.1744], ["C", 0.0, 0.0, 0.1744], ["C", 0.1667, 0.3333, 0.1744], ["C", 0.3333, 0.6667, 0.1744], ["C", 0.3333, 0.1667, 0.1744], ["C", 0.5, 0.5, 0.1744], ["C", 0.6667, 0.8333, 0.1744], ["C", 0.5, 1.0, 0.1744], ["C", 0.6667, 0.3333, 0.1744], ["C", 0.8333, 0.6667, 0.1744], ["C", 0.8333, 0.1667, 0.1744], ["Si", 1.0, 0.5, 0.2148], ["Si", 0.1667, 0.8333, 0.2148], ["Si", 0.0, 0.0, 0.2148], ["Si", 0.1667, 0.3333, 0.2148], ["Si", 0.3333, 0.6667, 0.2148], ["Si", 0.3333, 0.1667, 0.2148], ["Si", 0.5, 0.5, 0.2148], ["Si", 0.6667, 0.8333, 0.2148], ["Si", 0.5, 1.0, 0.2148], ["Si", 0.6667, 0.3333, 0.2148], ["Si", 0.8333, 0.6667, 0.2148], ["Si", 0.8333, 0.1667, 0.2148], ["C", 0.1667, 0.6667, 0.2283], ["C", 0.3333, 0.0, 0.2283], ["C", 0.1667, 0.1667, 0.2283], ["C", 0.3333, 0.5, 0.2283], ["C", 0.5, 0.8333, 0.2283], ["C", 0.5, 0.3333, 0.2283], ["C", 0.6667, 0.6667, 0.2283], ["C", 0.8333, 0.0, 0.2283], ["C", 0.6667, 0.1667, 0.2283], ["C", 0.8333, 0.5, 0.2283], ["C", 0.0, 0.8333, 0.2283], ["C", 0.0, 0.3333, 0.2283], ["H", 0.1667, 0.6667, 0.2511], ["H", 0.3333, 0.0, 0.2511], ["H", 0.1667, 0.1667, 0.2511], ["H", 0.3333, 0.5, 0.2511], ["H", 0.5, 0.8333, 0.2511], ["H", 0.5, 0.3333, 0.2511], ["H", 0.6667, 0.6667, 0.2511], ["H", 0.8333, 0.0, 0.2511], ["H", 0.6667, 0.1667, 0.2511], ["H", 0.8333, 0.5, 0.2511], ["H", 0.0, 0.8333, 0.2511], ["H", 0.0, 0.3333, 0.2511], ["Pr", 0.1247, 0.4956, 0.9332], ["Pr", 0.9184, 0.1255, 0.7251], ["O", 0.6839, 0.3372, 0.6198], ["O", 0.5684, 0.3406, 0.6773], ["Pr", 0.3637, 0.3189, 0.9317], ["O", 0.3642, 0.1806, 0.6189], ["O", 0.4098, 0.343, 0.7657], ["O", 0.1893, 0.1425, 0.9013], ["In", 0.4474, 0.8253, 0.9362], ["In", 0.7079, 0.5141, 0.6452], ["Pr", 0.6789, 0.4678, 0.785], ["O", 0.421, 0.1071, 0.7314], ["Pr", 0.6654, 0.183, 0.8276], ["In", 0.7056, 0.8354, 0.798], ["In", 0.0431, 0.4294, 0.8218], ["O", 0.9943, 0.0032, 0.9639], ["O", 0.5795, 0.6606, 0.7703], ["O", 0.6238, 0.3815, 0.8351], ["Pr", 0.1748, 0.0918, 0.6496], ["O", 0.8889, 0.5359, 0.6751], ["O", 0.0256, 0.7453, 0.7344], ["O", 0.6673, 0.8374, 0.9648], ["O", 0.7443, 0.6422, 0.9], ["O", 0.3082, 0.8967, 0.7779], ["In", 0.4795, 0.3522, 0.7189], ["O", 0.6547, 0.341, 0.9651], ["O", 0.8128, 0.8474, 0.8366], ["O", 0.8841, 0.0078, 0.7769], ["O", 0.1321, 0.7119, 0.8251], ["O", 0.5084, 0.0056, 0.9637], ["O", 0.9852, 0.4994, 0.9655], ["O", 0.1928, 0.5187, 0.6694], ["In", 0.321, 0.5103, 0.8516], ["O", 0.0065, 0.5076, 0.62], ["O", 0.5875, 0.9432, 0.8005], ["O", 0.5586, 0.8069, 0.6818], ["O", 0.505, 0.9998, 0.62], ["O", 0.5004, 0.499, 0.9663], ["O", 0.1163, 0.8762, 0.8696], ["In", 0.2142, 0.939, 0.712], ["O", 0.6923, 0.155, 0.6805], ["Pr", 0.9716, 0.3183, 0.6516], ["In", 0.2018, 0.5491, 0.7113], ["In", 0.0072, 0.8283, 0.83], ["O", 0.6996, 0.6641, 0.6736], ["O", 0.8279, 0.1438, 0.6201], ["O", 0.9011, 0.2009, 0.8334], ["Pr", 0.7925, 0.9082, 0.6534], ["O", 0.5563, 0.1968, 0.785], ["O", 0.3227, 0.6767, 0.6203], ["Pr", 0.0697, 0.8889, 0.9272], ["Pr", 0.3225, 0.1504, 0.8605], ["O", 0.637, 0.9796, 0.9123], ["O", 0.2778, 0.7802, 0.7029], ["In", 0.8314, 0.023, 0.9412], ["O", 0.24, 0.7504, 0.9134], ["O", 0.1913, 0.2735, 0.8419], ["O", 0.0524, 0.8714, 0.6789], ["In", 0.0432, 0.1536, 0.8071], ["Pr", 0.6484, 0.8025, 0.8811], ["In", 0.4981, 0.9566, 0.6932], ["Pr", 1.0, 0.1745, 0.8797], ["O", 0.4132, 0.746, 0.8579], ["O", 0.6236, 0.9577, 0.7318], ["O", 0.4983, 0.67, 0.9176], ["O", 0.1199, 0.4928, 0.8651], ["O", 0.7045, 0.4587, 0.7324], ["O", 0.849, 0.6817, 0.6193], ["In", 0.3144, 0.1133, 0.7734], ["O", 0.985, 0.1263, 0.6797], ["O", 0.9245, 0.2712, 0.9122], ["O", 0.1629, 0.838, 0.9648], ["O", 0.8971, 0.7214, 0.7909], ["O", 0.6358, 0.8014, 0.6186], ["O", 0.1685, 0.3223, 0.6227], ["In", 0.2043, 0.7316, 0.8704], ["O", 0.8266, 0.1751, 0.9663], ["O", 0.8836, 0.4392, 0.798], ["O", 0.9869, 0.994, 0.619], ["In", 0.3345, 0.4892, 0.7741], ["O", 0.1787, 0.3449, 0.963], ["Pr", 0.1459, 0.7158, 0.6511], ["O", 0.5291, 0.2631, 0.8977], ["In", 0.5859, 0.7319, 0.7239], ["O", 0.4305, 0.4435, 0.8763], ["O", 0.4163, 0.516, 0.7136], ["O", 0.2644, 0.6096, 0.7517], ["In", 0.767, 0.3547, 0.7018], ["O", 0.1527, 0.0327, 0.8075], ["In", 0.5287, 0.1661, 0.6457], ["Pr", 0.0884, 0.6468, 0.773], ["O", 0.1062, 0.3395, 0.7837], ["O", 0.3264, 0.1582, 0.9646], ["In", 0.3725, 0.8288, 0.818], ["O", 0.1408, 0.0556, 0.7412], ["O", 0.881, 0.9471, 0.905], ["O", 0.4301, 0.0223, 0.8417], ["O", 0.968, 0.3639, 0.716], ["In", 0.8719, 0.6965, 0.7002], ["In", 0.6335, 0.4608, 0.8756], ["In", 0.6621, 0.6565, 0.9414], ["O", 0.3213, 0.6624, 0.9655], ["In", 0.9594, 0.8745, 0.7583], ["O", 0.8159, 0.8401, 0.7234], ["In", 0.5216, 0.0134, 0.7616], ["Pr", 0.6806, 0.2145, 0.9302], ["O", 0.2968, 0.5868, 0.8105], ["Pr", 0.4295, 0.5914, 0.6517], ["O", 0.8418, 0.6884, 0.9637], ["O", 0.1719, 0.8742, 0.6179], ["O", 0.5213, 0.4934, 0.6197], ["O", 0.3561, 0.0205, 0.6728]]}, "structure_after_r2scan": {"lattice_angstrom": [[9.228, 5.328, 0.0], [-9.228, 5.328, 0.0], [0.0, 0.0, 46.887]], "sites_fractional": [["Si", 0.0015, 0.5001, 0.5853], ["Si", 0.1689, 0.8423, 0.584], ["Si", 0.9979, 0.9976, 0.5832], ["Si", 0.1686, 0.3305, 0.5872], ["Si", 0.3303, 0.6704, 0.5846], ["Si", 0.3413, 0.1689, 0.584], ["Si", 0.5063, 0.4987, 0.5848], ["Si", 0.6582, 0.8245, 0.5831], ["Si", 0.5016, 0.999, 0.5852], ["Si", 0.6721, 0.3349, 0.5842], ["Si", 0.8379, 0.6707, 0.5846], ["Si", 0.8318, 0.16, 0.5855], ["C", 0.1647, 0.6693, 0.5715], ["C", 0.3376, 0.0023, 0.5706], ["C", 0.1695, 0.1663, 0.572], ["C", 0.3354, 0.5006, 0.5734], ["C", 0.4972, 0.8326, 0.5704], ["C", 0.5049, 0.3343, 0.5707], ["C", 0.6686, 0.6643, 0.5705], ["C", 0.8293, 0.9949, 0.571], ["C", 0.6689, 0.1666, 0.5717], ["C", 0.8363, 0.5017, 0.5715], ["C", 0.0008, 0.8346, 0.5702], ["C", 0.0012, 0.331, 0.5727], ["Si", 0.1661, 0.6673, 0.5311], ["Si", 0.3343, 0.0004, 0.5307], ["Si", 0.1674, 0.1669, 0.5313], ["Si", 0.3337, 0.5, 0.5318], ["Si", 0.4992, 0.8334, 0.5307], ["Si", 0.5011, 0.3336, 0.5307], ["Si", 0.6671, 0.666, 0.5307], ["Si", 0.8323, 0.999, 0.5308], ["Si", 0.6671, 0.1667, 0.5312], ["Si", 0.8339, 0.5004, 0.5311], ["Si", 0.9999, 0.8333, 0.5305], ["Si", 0.0003, 0.3328, 0.5317], ["C", 0.1667, 0.5, 0.5175], ["C", 0.3333, 0.8333, 0.5175], ["C", 0.1667, 1.0, 0.5175], ["C", 0.3333, 0.3333, 0.5175], ["C", 0.5, 0.6667, 0.5175], ["C", 0.5, 0.1667, 0.5175], ["C", 0.6667, 0.5, 0.5175], ["C", 0.8333, 0.8333, 0.5175], ["C", 0.6667, 1.0, 0.5175], ["C", 0.8333, 0.3333, 0.5175], ["C", 0.0, 0.6667, 0.5175], ["C", 0.0, 0.1667, 0.5175], ["Si", 0.1667, 0.5, 0.4771], ["Si", 0.3333, 0.8333, 0.4771], ["Si", 0.1667, 1.0, 0.4771], ["Si", 0.3333, 0.3333, 0.4771], ["Si", 0.5, 0.6667, 0.4771], ["Si", 0.5, 0.1667, 0.4771], ["Si", 0.6667, 0.5, 0.4771], ["Si", 0.8333, 0.8333, 0.4771], ["Si", 0.6667, 1.0, 0.4771], ["Si", 0.8333, 0.3333, 0.4771], ["Si", 0.0, 0.6667, 0.4771], ["Si", 0.0, 0.1667, 0.4771], ["C", 0.1667, 0.6667, 0.4636], ["C", 0.3333, 0.0, 0.4636], ["C", 0.1667, 0.1667, 0.4636], ["C", 0.3333, 0.5, 0.4636], ["C", 0.5, 0.8333, 0.4636], ["C", 0.5, 0.3333, 0.4636], ["C", 0.6667, 0.6667, 0.4636], ["C", 0.8333, 0.0, 0.4636], ["C", 0.6667, 0.1667, 0.4636], ["C", 0.8333, 0.5, 0.4636], ["C", 0.0, 0.8333, 0.4636], ["C", 0.0, 0.3333, 0.4636], ["Si", 0.1667, 0.6667, 0.4234], ["Si", 0.3333, 0.0, 0.4234], ["Si", 0.1667, 0.1667, 0.4234], ["Si", 0.3333, 0.5, 0.4234], ["Si", 0.5, 0.8333, 0.4234], ["Si", 0.5, 0.3333, 0.4234], ["Si", 0.6667, 0.6667, 0.4234], ["Si", 0.8333, 0.0, 0.4234], ["Si", 0.6667, 0.1667, 0.4234], ["Si", 0.8333, 0.5, 0.4234], ["Si", 0.0, 0.8333, 0.4234], ["Si", 0.0, 0.3333, 0.4234], ["C", 1.0, 0.5, 0.4101], ["C", 0.1667, 0.8333, 0.4101], ["C", 0.0, 0.0, 0.4101], ["C", 0.1667, 0.3333, 0.4101], ["C", 0.3333, 0.6667, 0.4101], ["C", 0.3333, 0.1667, 0.4101], ["C", 0.5, 0.5, 0.4101], ["C", 0.6667, 0.8333, 0.4101], ["C", 0.5, 1.0, 0.4101], ["C", 0.6667, 0.3333, 0.4101], ["C", 0.8333, 0.6667, 0.4101], ["C", 0.8333, 0.1667, 0.4101], ["Si", 1.0, 0.5, 0.3697], ["Si", 0.1667, 0.8333, 0.3697], ["Si", 0.0, 0.0, 0.3697], ["Si", 0.1667, 0.3333, 0.3697], ["Si", 0.3333, 0.6667, 0.3697], ["Si", 0.3333, 0.1667, 0.3697], ["Si", 0.5, 0.5, 0.3697], ["Si", 0.6667, 0.8333, 0.3697], ["Si", 0.5, 1.0, 0.3697], ["Si", 0.6667, 0.3333, 0.3697], ["Si", 0.8333, 0.6667, 0.3697], ["Si", 0.8333, 0.1667, 0.3697], ["C", 0.1667, 0.6667, 0.3562], ["C", 0.3333, 0.0, 0.3562], ["C", 0.1667, 0.1667, 0.3562], ["C", 0.3333, 0.5, 0.3562], ["C", 0.5, 0.8333, 0.3562], ["C", 0.5, 0.3333, 0.3562], ["C", 0.6667, 0.6667, 0.3562], ["C", 0.8333, 0.0, 0.3562], ["C", 0.6667, 0.1667, 0.3562], ["C", 0.8333, 0.5, 0.3562], ["C", 0.0, 0.8333, 0.3562], ["C", 0.0, 0.3333, 0.3562], ["H", 0.1667, 0.6667, 0.3334], ["H", 0.3333, 0.0, 0.3334], ["H", 0.1667, 0.1667, 0.3334], ["H", 0.3333, 0.5, 0.3334], ["H", 0.5, 0.8333, 0.3334], ["H", 0.5, 0.3333, 0.3334], ["H", 0.6667, 0.6667, 0.3334], ["H", 0.8333, 0.0, 0.3334], ["H", 0.6667, 0.1667, 0.3334], ["H", 0.8333, 0.5, 0.3334], ["H", 0.0, 0.8333, 0.3334], ["H", 0.0, 0.3333, 0.3334], ["Si", 0.9944, 0.4985, 0.9999], ["Si", 0.1669, 0.831, 0.9997], ["Si", 0.9997, 0.0001, 0.0002], ["Si", 0.1694, 0.3338, 0.9984], ["Si", 0.3306, 0.6652, 0.0006], ["Si", 0.3265, 0.1578, 1.0], ["Si", 0.4988, 0.5011, 0.0014], ["Si", 0.6652, 0.8336, 0.0008], ["Si", 0.5008, 0.0018, 0.9986], ["Si", 0.6598, 0.3351, 0.9989], ["Si", 0.8369, 0.6707, 0.9989], ["Si", 0.8329, 0.17, 0.0014], ["C", 0.1635, 0.6639, 0.0135], ["C", 0.334, 0.9975, 0.0133], ["C", 0.1649, 0.1662, 0.013], ["C", 0.3323, 0.4999, 0.0136], ["C", 0.4989, 0.8341, 0.0128], ["C", 0.4934, 0.3304, 0.0131], ["C", 0.6681, 0.6681, 0.0131], ["C", 0.8322, 0.0005, 0.0133], ["C", 0.6649, 0.1695, 0.0129], ["C", 0.8289, 0.5005, 0.0126], ["C", 0.0012, 0.8347, 0.0132], ["C", 0.0019, 0.3345, 0.013], ["Si", 0.1659, 0.666, 0.0535], ["Si", 0.3338, 0.9995, 0.0535], ["Si", 0.1664, 0.1668, 0.0534], ["Si", 0.3325, 0.4995, 0.0537], ["Si", 0.4996, 0.8337, 0.0535], ["Si", 0.4985, 0.3322, 0.0535], ["Si", 0.6673, 0.667, 0.0537], ["Si", 0.8333, 1.0, 0.0538], ["Si", 0.6658, 0.1673, 0.0534], ["Si", 0.8324, 0.5001, 0.0532], ["Si", 0.0003, 0.8334, 0.0535], ["Si", 0.0011, 0.3339, 0.0534], ["C", 0.1667, 0.5, 0.067], ["C", 0.3333, 0.8333, 0.067], ["C", 0.1667, 1.0, 0.067], ["C", 0.3333, 0.3333, 0.067], ["C", 0.5, 0.6667, 0.067], ["C", 0.5, 0.1667, 0.067], ["C", 0.6667, 0.5, 0.067], ["C", 0.8333, 0.8333, 0.067], ["C", 0.6667, 1.0, 0.067], ["C", 0.8333, 0.3333, 0.067], ["C", 0.0, 0.6667, 0.067], ["C", 0.0, 0.1667, 0.067], ["Si", 0.1667, 0.5, 0.1074], ["Si", 0.3333, 0.8333, 0.1074], ["Si", 0.1667, 1.0, 0.1074], ["Si", 0.3333, 0.3333, 0.1074], ["Si", 0.5, 0.6667, 0.1074], ["Si", 0.5, 0.1667, 0.1074], ["Si", 0.6667, 0.5, 0.1074], ["Si", 0.8333, 0.8333, 0.1074], ["Si", 0.6667, 1.0, 0.1074], ["Si", 0.8333, 0.3333, 0.1074], ["Si", 0.0, 0.6667, 0.1074], ["Si", 0.0, 0.1667, 0.1074], ["C", 0.1667, 0.6667, 0.1209], ["C", 0.3333, 0.0, 0.1209], ["C", 0.1667, 0.1667, 0.1209], ["C", 0.3333, 0.5, 0.1209], ["C", 0.5, 0.8333, 0.1209], ["C", 0.5, 0.3333, 0.1209], ["C", 0.6667, 0.6667, 0.1209], ["C", 0.8333, 0.0, 0.1209], ["C", 0.6667, 0.1667, 0.1209], ["C", 0.8333, 0.5, 0.1209], ["C", 0.0, 0.8333, 0.1209], ["C", 0.0, 0.3333, 0.1209], ["Si", 0.1667, 0.6667, 0.1611], ["Si", 0.3333, 0.0, 0.1611], ["Si", 0.1667, 0.1667, 0.1611], ["Si", 0.3333, 0.5, 0.1611], ["Si", 0.5, 0.8333, 0.1611], ["Si", 0.5, 0.3333, 0.1611], ["Si", 0.6667, 0.6667, 0.1611], ["Si", 0.8333, 0.0, 0.1611], ["Si", 0.6667, 0.1667, 0.1611], ["Si", 0.8333, 0.5, 0.1611], ["Si", 0.0, 0.8333, 0.1611], ["Si", 0.0, 0.3333, 0.1611], ["C", 1.0, 0.5, 0.1744], ["C", 0.1667, 0.8333, 0.1744], ["C", 0.0, 0.0, 0.1744], ["C", 0.1667, 0.3333, 0.1744], ["C", 0.3333, 0.6667, 0.1744], ["C", 0.3333, 0.1667, 0.1744], ["C", 0.5, 0.5, 0.1744], ["C", 0.6667, 0.8333, 0.1744], ["C", 0.5, 1.0, 0.1744], ["C", 0.6667, 0.3333, 0.1744], ["C", 0.8333, 0.6667, 0.1744], ["C", 0.8333, 0.1667, 0.1744], ["Si", 1.0, 0.5, 0.2148], ["Si", 0.1667, 0.8333, 0.2148], ["Si", 0.0, 0.0, 0.2148], ["Si", 0.1667, 0.3333, 0.2148], ["Si", 0.3333, 0.6667, 0.2148], ["Si", 0.3333, 0.1667, 0.2148], ["Si", 0.5, 0.5, 0.2148], ["Si", 0.6667, 0.8333, 0.2148], ["Si", 0.5, 1.0, 0.2148], ["Si", 0.6667, 0.3333, 0.2148], ["Si", 0.8333, 0.6667, 0.2148], ["Si", 0.8333, 0.1667, 0.2148], ["C", 0.1667, 0.6667, 0.2283], ["C", 0.3333, 0.0, 0.2283], ["C", 0.1667, 0.1667, 0.2283], ["C", 0.3333, 0.5, 0.2283], ["C", 0.5, 0.8333, 0.2283], ["C", 0.5, 0.3333, 0.2283], ["C", 0.6667, 0.6667, 0.2283], ["C", 0.8333, 0.0, 0.2283], ["C", 0.6667, 0.1667, 0.2283], ["C", 0.8333, 0.5, 0.2283], ["C", 0.0, 0.8333, 0.2283], ["C", 0.0, 0.3333, 0.2283], ["H", 0.1667, 0.6667, 0.2511], ["H", 0.3333, 0.0, 0.2511], ["H", 0.1667, 0.1667, 0.2511], ["H", 0.3333, 0.5, 0.2511], ["H", 0.5, 0.8333, 0.2511], ["H", 0.5, 0.3333, 0.2511], ["H", 0.6667, 0.6667, 0.2511], ["H", 0.8333, 0.0, 0.2511], ["H", 0.6667, 0.1667, 0.2511], ["H", 0.8333, 0.5, 0.2511], ["H", 0.0, 0.8333, 0.2511], ["H", 0.0, 0.3333, 0.2511], ["Pr", 0.1335, 0.4935, 0.9352], ["Pr", 0.9481, 0.1228, 0.7262], ["O", 0.6824, 0.3411, 0.62], ["O", 0.5705, 0.3515, 0.6778], ["Pr", 0.3966, 0.3144, 0.9356], ["O", 0.3623, 0.1796, 0.619], ["O", 0.4297, 0.3393, 0.7596], ["O", 0.2123, 0.1505, 0.9044], ["In", 0.46, 0.8226, 0.9373], ["In", 0.7093, 0.5186, 0.6457], ["Pr", 0.6968, 0.4669, 0.785], ["O", 0.4362, 0.0608, 0.7311], ["Pr", 0.6896, 0.1873, 0.8253], ["In", 0.7242, 0.821, 0.7999], ["In", 0.0634, 0.4113, 0.8209], ["O", 0.9953, 0.9996, 0.9647], ["O", 0.5816, 0.6157, 0.7847], ["O", 0.6603, 0.3878, 0.8352], ["Pr", 0.1727, 0.0705, 0.6492], ["O", 0.8921, 0.5328, 0.6748], ["O", 0.0483, 0.7451, 0.737], ["O", 0.6668, 0.8353, 0.9646], ["O", 0.7528, 0.6462, 0.8985], ["O", 0.3339, 0.8876, 0.7797], ["In", 0.5124, 0.3986, 0.7167], ["O", 0.6385, 0.3338, 0.964], ["O", 0.8503, 0.8711, 0.8377], ["O", 0.8922, 0.9969, 0.7773], ["O", 0.1527, 0.7177, 0.8274], ["O", 0.5135, 0.0065, 0.9632], ["O", 0.9802, 0.4902, 0.9652], ["O", 0.2029, 0.5137, 0.6697], ["In", 0.3465, 0.5211, 0.8522], ["O", 0.0045, 0.5005, 0.6204], ["O", 0.609, 0.935, 0.8012], ["O", 0.5699, 0.8314, 0.6766], ["O", 0.5057, 0.9975, 0.6198], ["O", 0.503, 0.5072, 0.9663], ["O", 0.1427, 0.8854, 0.8708], ["In", 0.2221, 0.9256, 0.7112], ["O", 0.6932, 0.1658, 0.677], ["Pr", 0.9846, 0.3154, 0.6518], ["In", 0.2212, 0.5544, 0.7113], ["In", 0.0287, 0.8287, 0.8315], ["O", 0.7096, 0.6778, 0.6766], ["O", 0.8295, 0.1405, 0.6204], ["O", 0.9145, 0.1951, 0.8355], ["Pr", 0.7969, 0.9239, 0.6492], ["O", 0.5771, 0.1942, 0.7825], ["O", 0.3173, 0.6787, 0.6195], ["Pr", 0.0967, 0.9138, 0.9305], ["Pr", 0.3435, 0.1511, 0.8641], ["O", 0.6494, 0.9812, 0.9128], ["O", 0.2909, 0.7746, 0.7], ["In", 0.836, 0.0192, 0.9423], ["O", 0.253, 0.7429, 0.9137], ["O", 0.1953, 0.2317, 0.8428], ["O", 0.0604, 0.8537, 0.679], ["In", 0.0464, 0.1261, 0.8094], ["Pr", 0.674, 0.8173, 0.8814], ["In", 0.5097, 0.9733, 0.6938], ["Pr", 0.0263, 0.184, 0.8817], ["O", 0.4351, 0.7502, 0.8577], ["O", 0.6592, 0.9674, 0.7295], ["O", 0.5141, 0.6717, 0.9158], ["O", 0.141, 0.4825, 0.8653], ["O", 0.731, 0.4773, 0.7311], ["O", 0.8476, 0.6827, 0.6196], ["In", 0.341, 0.1103, 0.7691], ["O", 0.992, 0.115, 0.6788], ["O", 0.9335, 0.283, 0.9116], ["O", 0.1677, 0.8274, 0.9654], ["O", 0.903, 0.7136, 0.7931], ["O", 0.6292, 0.796, 0.6174], ["O", 0.1677, 0.3201, 0.6225], ["In", 0.2159, 0.7246, 0.8716], ["O", 0.8314, 0.1733, 0.9664], ["O", 0.9106, 0.4353, 0.7973], ["O", 0.9886, 0.9923, 0.6182], ["In", 0.3469, 0.4773, 0.7756], ["O", 0.1853, 0.3414, 0.9631], ["Pr", 0.1409, 0.7025, 0.6506], ["O", 0.5491, 0.2708, 0.8992], ["In", 0.626, 0.757, 0.7128], ["O", 0.4431, 0.4269, 0.8716], ["O", 0.4406, 0.5489, 0.7135], ["O", 0.2535, 0.579, 0.7532], ["In", 0.7795, 0.3523, 0.7018], ["O", 0.1535, 0.0038, 0.7993], ["In", 0.5301, 0.1667, 0.6443], ["Pr", 0.11, 0.6508, 0.7762], ["O", 0.1269, 0.3113, 0.7846], ["O", 0.3081, 0.1347, 0.965], ["In", 0.3954, 0.8397, 0.82], ["O", 0.1615, 0.057, 0.7382], ["O", 0.899, 0.9583, 0.9055], ["O", 0.4609, 0.0344, 0.8425], ["O", 0.9711, 0.3472, 0.7139], ["In", 0.8846, 0.6908, 0.7025], ["In", 0.6524, 0.4633, 0.8751], ["In", 0.6707, 0.6581, 0.9414], ["O", 0.3277, 0.6604, 0.9657], ["In", 0.9917, 0.88, 0.7615], ["O", 0.8365, 0.833, 0.7272], ["In", 0.5462, 0.9981, 0.762], ["Pr", 0.6991, 0.2177, 0.9311], ["O", 0.2965, 0.5711, 0.8114], ["Pr", 0.4364, 0.6091, 0.6485], ["O", 0.8461, 0.6879, 0.9636], ["O", 0.1705, 0.8688, 0.6185], ["O", 0.5215, 0.4945, 0.6202], ["O", 0.3612, 0.0308, 0.6732]]}, "definitions": "The barrier for holes is the channel's valence edge less the insulator's, and that for electrons is the insulator's conduction edge less the channel's. By our own rule, the glass's valence edge passes over one filled level for every 20 anions, which in oxides usually puts it 0.2 to 0.7 eV under the highest, and with nitrogen can put it further. Its conduction edge passes over up to as many empty levels that are spread over fewer than ten atoms.", "notes_on_the_results": {"why_null": "Most of this design's stacks have no gap, so charge can cross their interfaces and pin the line-up. The mean barriers are left null, as are those of each stack with no gap."}, "run_times": ["r²SCAN and HSE06 on the channel's crystal in our DFT code (8 atoms): 8 s on 16 vCPUs (Intel Xeon).", "melt, quench and vibrations of the glass with PET-MAD, 6 runs (105 atoms): 1,706 to 2,085 s each on 4 vCPUs (AMD EPYC).", "r²SCAN relaxation of the glass in our DFT code, 6 runs (105 atoms): 216 to 1,090 s each on 16 vCPUs (AMD EPYC, Intel Xeon).", "levels of the glass in our DFT code, once with HSE06 and twice with dielectric-dependent PBE0, 6 runs (105 atoms): 277 to 607 s each on 16 vCPUs (AMD EPYC, Intel Xeon).", "melt and quench of the insulator on the channel with PET-MAD, 10 runs (280 atoms): 683 to 3,486 s each on 16 vCPUs (AMD EPYC, Intel Xeon).", "r²SCAN relaxation of the stack in our DFT code, 10 runs (376 atoms): 367 to 874 s each on 16 vCPUs (AMD EPYC, Intel Xeon)."]}